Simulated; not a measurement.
{"formula": "ZnS", "space_group": "P3m1", "property": "orbital make-up of the electronic states", "method": {"name": "r²SCAN, with Löwdin's projections of the states", "program": "our DFT code", "known_error": "In our tests on 61 crystals, our DFT code and VASP agreed within 0.05 eV on a centre and 1 point on a share nine times in ten, but another choice of orbitals often changes a share by 10 to 60% of itself, and typically moves a centre by 0.1 eV, or by 0.3 for an early metal's d and 0.7 for a metal's p."}, "notes": ["Our DFT code projects the states on free atoms' orbitals, made orthogonal by Löwdin's method, and our own script averages over energy, so counts and shares are approximate.", "A shell's centre is the mean energy of the middle 80% of its filled states, over all its element's atoms, and its marks are the means around their 10% and 90% points. Its count includes its share of the bonds, so a formally empty shell has one too.", "In our tests against measurement (in arXiv:1505.05245 and arXiv:2007.11150), r²SCAN put the d states of Zn and Cd 1.6 to 3.2 eV too high.", "Energies are from the valence-band top, and states are counted down to −17 eV. A shell may have gaps between its marks, so its centre is a mean and needn't be a level. Weight in a distant band can pull a mark far out, and the centre too.", "The shares of the highest filled and the lowest empty state are means over any states that are degenerate with them. Those within 0.3 eV can differ, since a flatter band nearby can outweigh that state.", "The remaining notes are on the crystal's structure and ground state.", "The gap in r²SCAN is typically 20 to 30% too narrow, by our tests."], "caution": "Some of these results are doubtful; see the notes after them.", "values": {"filled_shells": {"Zn 3d": {"electrons_per_atom": 10.0, "centre_eV": -6.13, "lower_mark_eV": -6.5, "upper_mark_eV": -5.2}, "S 3p": {"electrons_per_atom": 5.2, "centre_eV": -2.62, "lower_mark_eV": -5.8, "upper_mark_eV": -0.8}}, "shares_within_0.3_eV_of_the_valence_band_top_percent": {"S 3p": 88, "Zn 3d": 10, "the rest": 2}, "shares_within_0.3_eV_of_the_conduction_band_bottom_percent": {"S 3p": 5, "the rest": 95}, "shares_of_the_highest_filled_state_percent": {"S 3p": 89, "Zn 3d": 10, "the rest": 1}, "shares_of_the_lowest_empty_state_percent": {"the rest": 100}}, "structure": {"cell": {"a": 3.811, "c": 74.701}, "sites": [["Zn", "1a", 0, 0, 0], ["Zn", "1a", 0, 0, 0.0834], ["Zn", "1a", 0, 0, 0.2084], ["Zn", "1a", 0, 0, 0.3334], ["Zn", "1a", 0, 0, 0.4583], ["Zn", "1a", 0, 0, 0.5833], ["Zn", "1a", 0, 0, 0.7083], ["Zn", "1a", 0, 0, 0.8333], ["Zn", "1b", "1/3", "2/3", 0.0417], ["Zn", "1b", "1/3", "2/3", 0.1667], ["Zn", "1b", "1/3", "2/3", 0.2917], ["Zn", "1b", "1/3", "2/3", 0.4167], ["Zn", "1b", "1/3", "2/3", 0.5417], ["Zn", "1b", "1/3", "2/3", 0.6667], ["Zn", "1b", "1/3", "2/3", 0.7916], ["Zn", "1b", "1/3", "2/3", 0.9167], ["Zn", "1c", "2/3", "1/3", 0.1251], ["Zn", "1c", "2/3", "1/3", 0.25], ["Zn", "1c", "2/3", "1/3", 0.375], ["Zn", "1c", "2/3", "1/3", 0.5], ["Zn", "1c", "2/3", "1/3", 0.625], ["Zn", "1c", "2/3", "1/3", 0.75], ["Zn", "1c", "2/3", "1/3", 0.8749], ["Zn", "1c", "2/3", "1/3", 0.9584], ["S", "1a", 0, 0, 0.0312], ["S", "1a", 0, 0, 0.1146], ["S", "1a", 0, 0, 0.2396], ["S", "1a", 0, 0, 0.3646], ["S", "1a", 0, 0, 0.4896], ["S", "1a", 0, 0, 0.6146], ["S", "1a", 0, 0, 0.7396], ["S", "1a", 0, 0, 0.8645], ["S", "1b", "1/3", "2/3", 0.073], ["S", "1b", "1/3", "2/3", 0.198], ["S", "1b", "1/3", "2/3", 0.3229], ["S", "1b", "1/3", "2/3", 0.4479], ["S", "1b", "1/3", "2/3", 0.5729], ["S", "1b", "1/3", "2/3", 0.6979], ["S", "1b", "1/3", "2/3", 0.8229], ["S", "1b", "1/3", "2/3", 0.9479], ["S", "1c", "2/3", "1/3", 0.1563], ["S", "1c", "2/3", "1/3", 0.2813], ["S", "1c", "2/3", "1/3", 0.4063], ["S", "1c", "2/3", "1/3", 0.5313], ["S", "1c", "2/3", "1/3", 0.6562], ["S", "1c", "2/3", "1/3", 0.7812], ["S", "1c", "2/3", "1/3", 0.9062], ["S", "1c", "2/3", "1/3", 0.9896]], "relaxed_in": "r²SCAN", "starting_structure": "a calculated one from the Materials Project"}, "ground_state": {"method": "r²SCAN", "program": "our DFT code", "energy_above_hull_meV_per_atom": 0, "magnetic_order": "none"}, "notes_on_the_results": {"notes": ["The rest of the states lies in shells that aren't named, such as most elements' outer s, or in no orbital, as between the atoms. At the conduction-band bottom it is so large that the named shells are a poor description. Most metals' empty p shells aren't projected on, so their neighbours' counts and shares take in part of that weight."]}, "run_times": {"this_property": ["Our DFT code, r²SCAN single point with density of states (48 atoms, 192 k-points, 867-point k-mesh for the density of states): 19 min on 16 vCPUs (Intel Xeon)."]}}